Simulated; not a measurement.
{"formula": "Mn2O3(OH)", "space_group": "Pmc2_1", "property": "effective masses", "method": {"name": "r²SCAN+U without spin–orbit coupling or phonons, as the bare bands' conductivity masses, averaged over each edge's carriers at 300 K", "program": "The DFT code and BoltzTraP2 26.3.1"}, "notes": ["A carrier's mass is the harmonic mean over directions.", "The distance to the next band is the least at one k-point, among the states within 0.1 eV of the edge.", "The moments are held in their order, which a real crystal may have lost at 300 K. Another order, even of nearly the same energy, can halve or double a heavy mass.", "These masses can depend strongly on the U, and with the same U two codes differed by a quarter in one of our tests. Real carriers in such a crystal may hop as small polarons, which are left out.", "Coordinates of k are in the reciprocal axes of the conventional cell.", "The remaining notes are on the crystal's structure and ground state.", "In our tests on oxides, the gap in r²SCAN with a U missed measured ones by 0.5 eV on average, and was about as often too wide as too narrow.", "r²SCAN+U can choose the wrong magnetic order, or give one to a crystal that really has none."], "caution": "Some of these results are doubtful; see the notes after them.", "structure": {"cell": {"a": 2.87, "b": 4.472, "c": 10.158}, "sites": [["Mn", "2a", 0, 0.2365, 0], ["Mn", "2b", 0.5, 0.2178, 0.2713], ["O", "2a", 0, 0.0245, 0.697], ["O", "2a", 0, 0.4534, 0.3276], ["O", "2b", 0.5, 0.0219, 0.9205], ["O", "2b", 0.5, 0.4085, 0.1018], ["H", "2a", 0, 0.2357, 0.7276]], "relaxed_in": "r²SCAN+U (U = 1.7 eV on Mn)", "starting_structure": "a calculated one from the Alexandria database"}, "values": {"electron_mass_mₑ": 3.4, "electron_masses_by_direction_mₑ": {"along a": 1.8, "along b": 5.9, "along c": 6.0}, "electron_density_of_states_mass_mₑ": 7.8, "effective_density_of_conduction_states_at_300_K_per_cm3": 5.5e+20, "conduction_bottom_at": "near k = (0.32, 0.23, 0.5)", "distance_to_the_next_conduction_band_of_its_spin_eV": 0.1, "hole_mass_mₑ": 4.0, "hole_masses_by_direction_mₑ": {"along b": 2.7, "along a": 3.0, "along c": 27}, "hole_density_of_states_mass_mₑ": 4.2, "effective_density_of_valence_states_at_300_K_per_cm3": 2.1e+20, "valence_top_at": "zone-boundary point k = (0, 0.5, 0.5)", "distance_to_the_next_valence_band_of_its_spin_eV": 0.43}, "ground_state": {"method": "r²SCAN+U", "program": "dft", "energy_above_hull_meV_per_atom": 6, "magnetic_order": "antiferromagnetic"}, "notes_on_the_results": {"notes": ["The gap of these bands, 1.71 eV, is well under HSE06's, 2.99, but HSE06 can overstate the gaps of such compounds, so either may be the nearer."], "on_the_method": {"known_error": "We have no test on magnets or on bands as narrow as its electrons' and holes', whose masses depend strongly on the functional and the U, and whose real carriers often hop as small polarons."}}, "run_times": {"this_property": ["r²SCAN+U single point with band energies, 6 runs (14 atoms, 294 k-points, spin-polarised): from 16 s (bands at 1 k-point) to 45 s (bands at 271 k-points) on 16 vCPUs, summing to 3.4 min.", "BoltzTraP2, band interpolation and Boltzmann transport (14 atoms, 8 bands, 653 irreducible k-points): 12 s on 4 vCPUs (Intel Xeon).", "Together these used 56 vCPU-minutes."]}}